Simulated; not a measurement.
{"formula": "CaIrPdGa2", "space_group": "P4/nmm", "property": "optical response and colour of a metal", "method": {"name": "r²SCAN", "program": "dft", "known_error": "In our tests on 21 metals, its reflectance near 633 nm missed the measured one by 4 percentage points in the median, but by 19 to 28 in copper, TiN and AuAl₂, and in an earlier test by 38 in VN."}, "notes": ["The spectrum is that of independent particles, without local fields or spin–orbit coupling. The free electrons' damping isn't calculated, but taken as 0.1 eV. The transitions between bands are smeared by 0.1 eV, and their lifetimes, which would smooth peaks and dips, are left out.", "A reflectance is a flat surface's at normal incidence, and the colour is that of its mirror reflection in daylight. They and ε are means over polarisations. The film is free-standing and has that mean ε, and the sunlight is AM1.5G. The sphere is far smaller than the wavelength, and a value for a range is a mean over photon energy.", "The lowest plasmon is taken as the first energy at which ε₁ rises through zero with an ε₂ under 2, or under 5 if that zero is sharp. The strongest peak of energy loss can lie far higher. Over 8 eV ε₁ often grazes zero, so the plasmon can be many eV wide, and another zero could have counted. Its energy hasn't been tested against measurement."], "values": {"unscreened_plasma_energy_of_free_electrons_eV": 4.42, "least_unscreened_plasma_energy_over_polarisations_eV": 4.23, "polarisation_of_plasmon_and_onset": "none, as they are those of the mean ε", "lowest_plasmon_eV": 13.85, "interband_onset_eV": null, "reflectance_percent": {"450 nm": 54, "550 nm": 60, "633 nm": 65, "650 nm": 65}, "permittivity_at_633_nm": {"ε1": -9.0, "ε2": 18}, "interband_ε2": {"0.5 eV": 76, "0.75 eV": 79, "1 eV": 40, "1.25 eV": 28, "1.5 eV": 20, "2 eV": 17, "3 eV": 9.5, "5 eV": 4.6}, "plasmonic_quality_−ε1/ε2_at_633_nm": 0.51, "colour_CIELAB": {"L*": 82, "a*": 1, "b*": 6, "C*": 6}, "sunlight_absorbed_by_an_opaque_piece_percent": 35, "daylight_through_a_10_nm_film_percent": 29, "width_of_hyperbolic_range_eV": 0.0, "absorption_of_a_small_sphere_in_water_um2_per_um3": {"400 to 700 nm": 21, "700 to 1350 nm": 4.9}, "mean_interband_ε2_from_800_to_2500_nm": 49}, "structure": {"origin_choice": 2, "cell": {"a": 4.185, "c": 10.488}, "sites": [["Ca", "2c", 0.25, 0.25, 0.259], ["Ir", "2c", 0.25, 0.25, 0.6342], ["Pd", "2a", 0.75, 0.25, 0], ["Ga", "2b", 0.75, 0.25, 0.5], ["Ga", "2c", 0.25, 0.25, 0.8666]], "relaxed_in": "r²SCAN", "starting_structure": "a calculated one from the Open Quantum Materials Database"}, "ground_state": {"method": "r²SCAN", "program": "dft", "energy_above_hull_meV_per_atom": 1, "magnetic_order": "none"}, "notes_on_the_results": {"notes": ["The free electrons' plasma energy is 4.42 eV (4.5 across c and 4.2 along c). The mean ε₁ first rises through zero at 5.34 eV, but with an ε₂ of 4.5 that is too damped to count as a plasmon. With such a loss a zero counts only if its width is under a fifth of its energy, and this one's width is more than that energy. The lowest zero that is sharp, or has little loss, is the plasmon at 13.85 eV.", "Up to 8 eV, the mean ε₂ of the transitions between bands has a local peak of 95 at 0.6 eV. It is already over 1 at 0.3 eV, the lowest energy that is looked at, so no onset is given. A clear window, in which it stays under 1 just above the plasmon, is looked for only where the plasmon lies under 5 eV.", "At 633 nm, depending on the polarisation, it reflects 62% across c and 71% along c, a contrast of 9 points.", "The absorption of a small sphere of it in water has no strong, clear peak between 0.5 and 5 eV, but rises to 77 μm² per μm³ by 5 eV. The sphere's plasmon needs ε₁ near −3.5 and a small ε₂.", "From 5.00 eV to 6.69 eV, ε₁ is negative for one polarisation and positive for another, and that is the widest of several such stretches. But to count as hyperbolic it has to be larger in size than ε₂ in both, and no such range is 0.05 eV wide. Within that stretch it comes nearest at 5.40 eV, where ε is 1.0 + 4.2i across c and −2.0 + 5.1i along c."]}, "run_times": {"this_property": ["r²SCAN single point with independent-particle optics (10 atoms, 384 k-points, 192-point k-mesh for the optics, 158 bands, k·p interpolation between the k-points): 1.8 min on 4 vCPUs (AMD EPYC)."]}}